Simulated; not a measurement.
{"formula": "CdGeN2", "space_group": "Pna2_1", "property": "point defect", "of": {"defect": "Ge on Cd's site"}, "method": {"name": "DD-RSH-CAM supercell at one k-point, with the atoms held where r²SCAN left them after a search in PBEsol, and corrected for its size", "program": "VASP 6.6.1, with our DFT code for the band gap and the permittivities, and pydefect 0.10.1 for the correction", "known_error": "This sort of defect wasn't checked systematically, but donors' levels deeper than 0.1 eV were 0.4 eV from measured ones on average, and anion vacancies' 0.2 eV."}, "notes": ["Charges from +2 to 0 were calculated, in a supercell of 64 atoms whose images lie 10.4 Å apart. There, at one mean-value k-point, away from Γ, VASP relaxed eleven defect structures with PBEsol, and then, with r²SCAN, the best at each charge that the defect held. A relaxation stops, often at its first step in the second functional, once it is predicted to gain under 4 meV more in the first or 8 meV in the second, and that gain is counted. One that runs out of steps may have up to 50 meV left. The size correction (after Kumagai and Oba) uses a static permittivity of 10.8 to 11.9 by axis.", "Only the nearest neighbours are listed, so longer bonds may be left out.", "A shallow level's depth isn't the hybrid's own, since the model takes its mass and permittivity from the study in r²SCAN.", "The remaining notes are on the crystal's structure and ground state.", "The gap in r²SCAN is typically 20 to 30% too narrow, by our tests."], "caution": "Some of these results are doubtful; see the notes after them.", "values": {"host_band_gap_eV": 2.53, "stable_charges": [2, 1, 0], "further_charges_may_be_stable": true, "transition_levels": [{"charges": "+2/+1", "above_valence_band_eV": 2.46, "below_conduction_band_eV": 0.07, "kind": "shallow donor"}, {"charges": "+1/0", "above_valence_band_eV": 2.51, "below_conduction_band_eV": 0.02, "kind": "shallow donor"}]}, "structure": {"cell": {"a": 5.613, "b": 6.891, "c": 5.425}, "sites": [["Cd", "4a", 0.0789, 0.1236, 0], ["Ge", "4a", 0.0662, 0.6254, 0.0033], ["N", "4a", 0.0475, 0.5928, 0.3435], ["N", "4a", 0.1143, 0.1576, 0.4151]], "relaxed_in": "r²SCAN", "starting_structure": "a calculated one from the Materials Project"}, "ground_state": {"method": "r²SCAN", "program": "our DFT code", "energy_above_hull_meV_per_atom": 0, "magnetic_order": "none"}, "notes_on_the_results": {"notes": ["VASP then ran DD-RSH-CAM on three of the defect's structures and on the perfect cell, with the atoms held. Those are the states that were stable in r²SCAN or might become so, and the hybrid hasn't tested any other charge. The valence-band top is the perfect cell's highest level, moved by r²SCAN's step from its k-point to the true top, and the gap of 2.5 eV is DD-RSH-CAM's by our DFT code. DD-RSH-CAM's share of exact exchange falls from 100% at short range to 16% at long range, which is the inverse of the crystal's electronic permittivity, and is half way between at 0.3 Å.", "As the Fermi level rises through the gap, the defect's charge goes from +2 to +1, then 0. (+2/+1) is shallow: no deeper state of its electron was found, and a hydrogen-like model with a calculated band mass of 0.17 free-electron masses binds it by roughly 0.07 eV. (+1/0) is shallow: no deeper state of its electron was found, and a hydrogen-like model with a calculated band mass of 0.17 free-electron masses binds it by roughly 0.018 eV. No negative state was found to be stable in the gap.", "Counting from the valence-band top, the study from r²SCAN's energies, in HSE06's gap of 2.3 eV, has (+2/+1) shallow, about 0.07 eV from the conduction-band bottom by a hydrogen-like model; (+1/0) shallow, about 0.018 eV from the conduction-band bottom by a hydrogen-like model.", "At a charge of +2, it has 4 N at 1.93 to 1.98 Å, where Cd had 4 N at 2.25 to 2.27 Å.", "No run was made at a negative charge, since the search stops where PBEsol shows no level of the defect's own for more electrons, so such a state isn't ruled out."]}, "run_times": {"this_property": ["Our DFT code, r²SCAN DFPT permittivity and Born charges with their ground state (16 atoms, 120 k-points, further k-points of its own for the field's response): 84 s on 16 vCPUs (AMD EPYC).", "Our DFT code, RPA@r²SCAN dielectric matrix at one q-point with its ground state (16 atoms, 2 k-points, 875 empty bands, 150 eV screening cutoff): 15 s on 16 vCPUs (Intel Xeon).", "Our DFT code, DD-RSH-CAM single point (16 atoms, 90 k-points): 1.7 min on 16 vCPUs (Intel Xeon).", "Our DFT code, DD-RSH-CAM's screened stand-in single point with band energies (16 atoms, 90 k-points, bands at 1 k-point): 2.6 min on 16 vCPUs (AMD EPYC).", "Our DFT code, r²SCAN single point (16 atoms, 48 k-points): 8 s on 4 vCPUs (Intel Xeon 6975P-C).", "Our DFT code, HSE06 single point with band energies (16 atoms, 90 k-points, bands at 1 k-point): 1.9 min on 16 vCPUs (AMD EPYC).", "Our DFT code, r²SCAN single point with band energies (16 atoms, 108 k-points, bands at 4 k-points): 14 s on 4 vCPUs (AMD EPYC 9R45).", "Our DFT code, r²SCAN DFPT Γ-point phonons, permittivity and Born charges with their ground state (16 atoms, 120 k-points, further k-points of its own for the field's response): 9 s on one H100 GPU.", "pydefect, finite-size charge corrections, 13 runs: 2 to 3 s each on 4 vCPUs (AMD EPYC), summing to 31 s.", "Its runs, timed or not, include those on the perfect crystal, and the semilocal search for the defect's structures."]}}